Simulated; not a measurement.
{"material": "VPd₂ on SiGe(001)", "family": "metallic compounds on silicon and germanium", "design": {"semiconductor": "SiGe", "face": "(001)", "contact": "VPd2"}, "name": "VPd₂ on SiGe(001)", "semiconductor": "SiGe", "semiconductor_face": "(001)", "contact": "VPd2", "contact_structure": "relaxed from COD 1523676", "contact_space_group": "Immm", "spin": "none, so any magnetic order is left out", "terminating_element": null, "segregated_element": null, "method": "Periodic cells of alternating semiconductor and contact, each with two interfaces and its own orientation of the contact, which takes the strain. The learned potential PET-MAD chose each cell's endings and arrangement. Our DFT code then relaxed all but the semiconductor's middle in r²SCAN (PAW, 480 eV). A barrier joins r²SCAN's Fermi level to the bulk's HSE06 band edges through the electrostatic potential in that middle, with spin–orbit coupling in the valence edge. It and the interface energy are means of the cell's two interfaces. The interface energy is against the bulk semiconductor and the strained contact, whose strain energy is the learned potential's, at the chemical potentials given, which are in the middle of any range that is left free, and against the pure element for any added atoms. That with no reservoir has each cell at the potentials that favour it least, of those that the two crystals allow. A relaxation has settled once its forces are under 0.12 eV/Å and the next step promises under 0.03 eV, or once they are under 0.35 eV/Å and two steps have gained under 0.03 eV.", "check_against_measurements": {"summary": "This method failed its comparison with measurements on such contacts. Against published barriers of 12 compound contacts on Si and Ge, half of them sputtered nitrides and most with one reading, it was 0.30 eV off (root mean square). The difference between two contacts was 0.36 eV off, which is worse than the 0.26 eV of predicting none, and had the right sign in only 7 of 18 pairs that differ by 0.2 eV or more. Three of the nitrides, including the worst miss, had an amorphous layer at the interface, which the calculation lacks, but it fails without them too. SiGe and interface energies are unchecked. So these values are this method's, and aren't known to be a real contact's.", "properties": {}}, "notes": ["every interface is clean and at 0 K; the search lets the outer 3 to 4 Å of each crystal mix, which for a reactive metal can take up most or all of the contact, as that may be only 11 Å thick", "the search is short and can miss the lowest arrangement, and the barriers have no image lowering or band bending", "the k-mesh is shifted to leave out the zone's centre, so states at a band's very edge aren't sampled; a negative barrier means that the Fermi level lies in the band, and its size is rough", "VASP supplied the band edges' small steps from the k-mesh to the true extrema, and the spin–orbit shift", "SiGe is an ordered crystal, which stands for the alloy with equal parts"], "caution": "Some of these results are doubtful; see the notes after them.", "electron_barrier_eV": 0.73, "hole_barrier_eV": 0.31, "hse06_band_gap_eV": 1.03, "interface_energy_J_per_m2": -0.5, "interface_energy_with_no_reservoir_J_per_m2": -0.11, "values_are": "means over the cells", "cells_without_a_result": 0, "barrier_standard_error_eV": 0.07, "barrier_standard_error_is": "from the 0.14 eV by which such a contact's cells usually scatter", "chemical_potentials_against_the_elements_eV": {"Si": 0.01, "Ge": 0.01, "V": -0.43, "Pd": -0.21}, "cells": [{"contact_face": "(001)", "contact_strains_percent": [2.0, -2.0], "area_angstrom2": 61.5, "formula": "Ge39Pd50Si41V18", "electron_barrier_eV": 0.8, "hole_barrier_eV": 0.24, "interface_energy_J_per_m2": -0.48, "k_mesh": [6, 2, 1], "largest_force_eV_per_angstrom": 0.097, "relaxation_settled": true, "thickest_mixed_layer_angstrom": 4.6, "contact_atoms": 68, "contact_atoms_over_3.6_angstrom_from_the_semiconductors": 25, "structure_from_the_learned_potential": {"lattice_angstrom": [[3.921, 3.921, 0.0], [-7.841, 7.841, 0.0], [2.652, -5.272, 42.097]], "species": ["V", "V", "V", "V", "V", "V", "Ge", "Ge", "Pd", "Pd", "Pd", "Pd", "Si", "Pd", "Pd", "Pd", "Ge", "Si", "Pd", "Si", "Pd", "Pd", "Si", "Pd", "Pd", "Pd", "Pd", "Ge", "Ge", "Ge", "Ge", "Si", "Si", "Si", "Si", "Ge", "Ge", "Ge", "Ge", "Si", "Si", "Si", "Si", "Ge", "Ge", "Ge", "Ge", "Si", "Si", "Si", "Si", "Ge", "Ge", "Ge", "Ge", "Si", "Si", "Si", "Si", "Ge", "Ge", "Ge", "Ge", "Si", "Si", "Si", "Si", "Ge", "Ge", "Ge", "Ge", "Si", "Si", "Si", "Si", "Ge", "Ge", "Ge", "Ge", "Si", "Si", "Si", "Si", "Ge", "Ge", "Ge", "Ge", "Si", "Si", "Ge", "Si", "Ge", "Pd", "Pd", "Ge", "Pd", "Pd", "Pd", "Pd", "Ge", "Si", "Pd", "Si", "Pd", "Si", "Si", "Pd", "Pd", "Pd", "Pd", "Si", "Si", "V", "V", "V", "V", "V", "V", "Pd", "Pd", "Pd", "Pd", "Pd", "Pd", "Pd", "Pd", "Pd", "Pd", "Pd", "Pd", "V", "V", "V", "V", "V", "V", "Pd", "Pd", "Pd", "Pd", "Pd", "Pd", "Pd", "Pd", "Pd", "Pd", "Pd", "Pd"], "cartesian_positions_angstrom": [[-5.215, 7.408, -16.97], [-3.425, 9.176, -16.995], [-2.714, 4.635, -17.038], [1.994, 4.152, -16.716], [-0.641, 6.79, -17.018], [-0.115, 2.089, -16.765], [-3.008, 6.827, -15.745], [-2.395, 2.576, -15.523], [-0.385, 4.638, -15.461], [-5.17, 5.113, -15.659], [-5.506, 9.55, -15.33], [-7.432, 7.521, -15.196], [1.896, 3.887, -14.148], [-3.05, 4.661, -13.911], [-1.331, 6.837, -13.909], [-0.082, 2.341, -14.022], [-3.034, 9.251, -13.941], [-6.363, 8.608, -13.25], [-4.666, 7.175, -13.858], [-0.864, 4.581, -13.068], [1.235, 5.945, -13.048], [3.423, 4.078, -12.126], [-0.475, 7.926, -11.931], [-2.922, 8.016, -11.813], [0.686, 3.686, -11.6], [-2.088, 4.01, -11.059], [-5.678, 7.987, -11.105], [-3.949, 6.046, -10.576], [-0.093, 1.801, -10.324], [-3.939, 9.977, -10.601], [0.083, 5.85, -10.438], [-1.973, 5.882, -9.145], [-5.902, 5.925, -9.124], [1.983, 1.963, -9.073], [1.923, 5.862, -8.914], [-5.865, 7.842, -7.64], [-1.961, 7.859, -7.711], [-1.963, 3.969, -7.618], [1.954, 3.877, -7.584], [3.94, 3.919, -6.241], [-0.012, 3.918, -6.227], [-3.942, 3.93, -6.262], [-3.901, 7.842, -6.264], [0.0, 1.96, -4.852], [0.0, 5.881, -4.852], [-3.921, 5.881, -4.852], [-3.921, 9.802, -4.852], [-1.96, 9.802, -3.465], [1.96, 1.96, -3.465], [-1.96, 1.96, -3.465], [-1.96, 5.881, -3.465], [-5.881, 7.841, -2.079], [1.96, 3.921, -2.079], [-1.96, 3.921, -2.079], [-1.96, 7.841, -2.079], [-3.921, 3.921, -0.693], [-3.921, 7.841, -0.693], [3.921, 3.921, -0.693], [0.0, 3.921, -0.693], [-3.921, 5.881, 0.693], [-3.921, 9.802, 0.693], [0.0, 1.96, 0.693], [0.0, 5.881, 0.693], [-1.96, 1.96, 2.079], [-1.96, 5.881, 2.079], [-5.881, 5.881, 2.079], [1.96, 1.96, 2.079], [-1.96, 3.921, 3.465], [-1.96, 7.841, 3.465], [-5.881, 7.841, 3.465], [1.96, 3.921, 3.465], [3.921, 3.921, 4.852], [0.0, 3.921, 4.852], [0.0, 7.841, 4.852], [-3.921, 7.841, 4.852], [0.02, 1.962, 6.26], [-0.061, 5.871, 6.213], [-3.927, 5.887, 6.24], [-3.872, 9.8, 6.268], [1.897, 5.852, 7.55], [-1.998, 5.896, 7.651], [2.012, 2.016, 7.675], [-5.83, 5.88, 7.699], [-2.089, 3.866, 8.904], [-5.797, 7.895, 9.075], [-1.886, 7.807, 9.115], [1.944, 4.002, 9.08], [-0.146, 3.416, 10.15], [0.077, 7.569, 10.539], [-0.104, 0.941, 10.528], [-3.832, 8.041, 10.546], [-6.201, 6.44, 11.236], [0.739, 5.108, 11.553], [-3.875, 5.95, 11.728], [-1.597, 5.187, 12.231], [-4.383, 9.774, 12.254], [-0.896, 2.713, 12.46], [-6.849, 8.36, 12.792], [0.297, 7.458, 12.954], [1.429, 3.055, 13.155], [-4.507, 7.669, 13.334], [-2.324, 6.763, 14.014], [-4.962, 5.004, 14.383], [-0.14, 4.826, 14.373], [-4.171, 11.074, 14.435], [-2.089, 2.419, 14.508], [0.089, 1.715, 15.246], [-3.5, 8.897, 15.304], [-5.728, 7.212, 15.342], [-2.87, 4.442, 15.532], [1.608, 3.635, 15.728], [-0.915, 6.484, 15.914], [1.37, 5.887, 16.875], [-4.053, 11.161, 16.94], [-3.362, 6.673, 16.909], [-1.26, 8.77, 16.945], [-0.661, 3.955, 16.992], [-5.746, 9.338, 17.013], [-5.599, 7.039, 18.187], [-2.937, 4.342, 18.215], [-0.284, 1.71, 18.194], [-3.555, 8.934, 18.203], [-0.996, 6.312, 18.279], [1.612, 3.704, 18.316], [-1.306, 8.625, 19.705], [1.315, 5.992, 19.729], [-3.923, 11.211, 19.742], [-3.293, 6.652, 19.684], [-0.666, 4.019, 19.73], [-5.867, 9.256, 19.747], [-0.994, 6.324, 21.018], [1.613, 3.716, 21.088], [-3.578, 8.907, 21.053], [-2.96, 4.368, 21.001], [-0.332, 1.739, 21.07], [-5.545, 6.955, 21.077], [-1.281, 8.566, 22.379], [1.228, 6.086, 22.406], [-3.885, 11.17, 22.398], [-3.229, 6.612, 22.369], [-0.75, 4.102, 22.41], [-5.843, 9.221, 22.407], [-1.001, 6.334, 24.047], [1.586, 3.749, 23.763], [-3.54, 8.874, 23.85], [-3.04, 4.449, 24.02], [-0.331, 1.732, 23.739], [-5.49, 6.918, 23.93]]}, "structure_relaxed_in_r2scan": {"lattice_angstrom": [[3.921, 3.921, 0.0], [-7.841, 7.841, 0.0], [2.642, -5.274, 42.062]], "species": ["V", "V", "V", "V", "V", "V", "Ge", "Ge", "Pd", "Pd", "Pd", "Pd", "Si", "Pd", "Pd", "Pd", "Ge", "Si", "Pd", "Si", "Pd", "Pd", "Si", "Pd", "Pd", "Pd", "Pd", "Ge", "Ge", "Ge", "Ge", "Si", "Si", "Si", "Si", "Ge", "Ge", "Ge", "Ge", "Si", "Si", "Si", "Si", "Ge", "Ge", "Ge", "Ge", "Si", "Si", "Si", "Si", "Ge", "Ge", "Ge", "Ge", "Si", "Si", "Si", "Si", "Ge", "Ge", "Ge", "Ge", "Si", "Si", "Si", "Si", "Ge", "Ge", "Ge", "Ge", "Si", "Si", "Si", "Si", "Ge", "Ge", "Ge", "Ge", "Si", "Si", "Si", "Si", "Ge", "Ge", "Ge", "Ge", "Si", "Si", "Ge", "Si", "Ge", "Pd", "Pd", "Ge", "Pd", "Pd", "Pd", "Pd", "Ge", "Si", "Pd", "Si", "Pd", "Si", "Si", "Pd", "Pd", "Pd", "Pd", "Si", "Si", "V", "V", "V", "V", "V", "V", "Pd", "Pd", "Pd", "Pd", "Pd", "Pd", "Pd", "Pd", "Pd", "Pd", "Pd", "Pd", "V", "V", "V", "V", "V", "V", "Pd", "Pd", "Pd", "Pd", "Pd", "Pd", "Pd", "Pd", "Pd", "Pd", "Pd", "Pd"], "cartesian_positions_angstrom": [[-5.184, 7.414, -16.966], [-3.41, 9.189, -16.939], [-2.728, 4.65, -17.032], [1.987, 4.121, -16.742], [-0.64, 6.786, -17.017], [-0.068, 2.123, -16.755], [-3.0, 6.804, -15.702], [-2.38, 2.612, -15.524], [-0.354, 4.651, -15.422], [-5.115, 5.108, -15.65], [-5.512, 9.556, -15.32], [-7.459, 7.546, -15.171], [1.931, 3.916, -14.199], [-3.025, 4.672, -13.874], [-1.337, 6.891, -13.891], [-0.093, 2.344, -14.001], [-3.004, 9.246, -13.96], [-6.341, 8.651, -13.242], [-4.715, 7.146, -13.836], [-0.852, 4.633, -13.055], [1.214, 5.953, -13.074], [3.419, 4.134, -12.154], [-0.467, 7.868, -11.877], [-2.952, 8.015, -11.826], [0.731, 3.691, -11.62], [-2.029, 4.006, -11.115], [-5.723, 7.973, -11.122], [-3.946, 6.04, -10.588], [-0.089, 1.842, -10.302], [-3.972, 9.992, -10.619], [0.05, 5.851, -10.402], [-1.996, 5.834, -9.099], [-5.933, 5.911, -9.135], [1.985, 1.973, -9.056], [1.916, 5.832, -8.901], [-5.875, 7.826, -7.642], [-1.972, 7.848, -7.714], [-1.965, 3.935, -7.602], [1.954, 3.868, -7.559], [3.939, 3.92, -6.231], [-0.014, 3.914, -6.214], [-3.951, 3.923, -6.26], [-3.909, 7.84, -6.261], [0.0, 1.96, -4.852], [0.0, 5.881, -4.852], [-3.921, 5.881, -4.852], [-3.921, 9.802, -4.852], [-1.96, 9.802, -3.465], [1.96, 1.96, -3.465], [-1.96, 1.96, -3.465], [-1.96, 5.881, -3.465], [-5.881, 7.841, -2.079], [1.96, 3.921, -2.079], [-1.96, 3.921, -2.079], [-1.96, 7.841, -2.079], [-3.921, 3.921, -0.693], [-3.921, 7.841, -0.693], [3.921, 3.921, -0.693], [0.0, 3.921, -0.693], [-3.921, 5.881, 0.693], [-3.921, 9.802, 0.693], [0.0, 1.96, 0.693], [0.0, 5.881, 0.693], [-1.96, 1.96, 2.079], [-1.96, 5.881, 2.079], [-5.881, 5.881, 2.079], [1.96, 1.96, 2.079], [-1.96, 3.921, 3.465], [-1.96, 7.841, 3.465], [-5.881, 7.841, 3.465], [1.96, 3.921, 3.465], [3.921, 3.921, 4.852], [0.0, 3.921, 4.852], [0.0, 7.841, 4.852], [-3.921, 7.841, 4.852], [0.004, 1.962, 6.251], [-0.063, 5.868, 6.219], [-3.925, 5.884, 6.233], [-3.867, 9.802, 6.264], [1.898, 5.842, 7.551], [-2.003, 5.892, 7.652], [2.004, 2.016, 7.633], [-5.816, 5.873, 7.696], [-2.086, 3.856, 8.908], [-5.758, 7.921, 9.045], [-1.883, 7.802, 9.139], [1.979, 3.969, 9.079], [-0.125, 3.398, 10.139], [0.083, 7.519, 10.533], [-0.058, 0.912, 10.516], [-3.846, 8.075, 10.551], [-6.227, 6.448, 11.159], [0.71, 5.106, 11.558], [-3.89, 5.94, 11.683], [-1.622, 5.156, 12.206], [-4.403, 9.858, 12.235], [-0.919, 2.676, 12.448], [-6.831, 8.378, 12.803], [0.281, 7.466, 12.971], [1.408, 3.067, 13.206], [-4.496, 7.726, 13.242], [-2.372, 6.746, 13.983], [-4.998, 4.961, 14.446], [-0.157, 4.864, 14.386], [-4.176, 11.127, 14.452], [-2.075, 2.399, 14.497], [0.098, 1.735, 15.241], [-3.51, 8.936, 15.267], [-5.668, 7.187, 15.322], [-2.878, 4.42, 15.534], [1.618, 3.658, 15.681], [-0.905, 6.539, 15.87], [1.351, 5.916, 16.911], [-4.014, 11.207, 16.96], [-3.331, 6.682, 16.922], [-1.322, 8.734, 16.982], [-0.639, 3.959, 16.967], [-5.796, 9.347, 17.012], [-5.583, 7.031, 18.158], [-2.938, 4.357, 18.211], [-0.299, 1.733, 18.212], [-3.591, 8.962, 18.177], [-0.99, 6.312, 18.241], [1.624, 3.704, 18.28], [-1.324, 8.631, 19.695], [1.307, 5.994, 19.714], [-3.916, 11.213, 19.732], [-3.299, 6.67, 19.662], [-0.664, 4.024, 19.712], [-5.872, 9.248, 19.733], [-1.001, 6.333, 21.014], [1.618, 3.722, 21.075], [-3.579, 8.911, 21.051], [-2.964, 4.381, 20.992], [-0.335, 1.749, 21.07], [-5.547, 6.959, 21.075], [-1.28, 8.566, 22.384], [1.222, 6.085, 22.398], [-3.884, 11.173, 22.397], [-3.233, 6.614, 22.364], [-0.756, 4.11, 22.403], [-5.843, 9.223, 22.405], [-0.996, 6.338, 24.05], [1.583, 3.748, 23.731], [-3.538, 8.866, 23.877], [-3.019, 4.432, 23.989], [-0.339, 1.741, 23.762], [-5.507, 6.928, 23.922]]}}, {"contact_face": "(001)", "contact_strains_percent": [2.3, -2.3], "area_angstrom2": 92.2, "formula": "Ge54Pd75Si61V27", "electron_barrier_eV": 0.75, "hole_barrier_eV": 0.28, "interface_energy_J_per_m2": -0.51, "depth_of_the_deepest_atom_whose_bonding_differs_from_the_bulks_angstrom": 4.1, "k_mesh": [4, 2, 1], "largest_force_eV_per_angstrom": 0.097, "relaxation_settled": true, "thickest_mixed_layer_angstrom": 3.0, "contact_atoms": 102, "contact_atoms_over_3.6_angstrom_from_the_semiconductors": 47, "structure_from_the_learned_potential": {"lattice_angstrom": [[7.841, 0.0, 0.0], [0.0, 11.762, 0.0], [2.967, 4.789, 41.439]], "species": ["V", "V", "V", "V", "V", "V", "V", "V", "V", "Pd", "Pd", "Pd", "Pd", "Pd", "Pd", "Pd", "Pd", "Pd", "Si", "Si", "Si", "Si", "Pd", "Pd", "Pd", "Pd", "Pd", "Si", "Si", "Pd", "Pd", "Pd", "Ge", "Pd", "Pd", "Pd", "Ge", "Ge", "Ge", "Ge", "Ge", "Si", "Si", "Si", "Si", "Si", "Si", "Ge", "Ge", "Ge", "Ge", "Ge", "Ge", "Si", "Si", "Si", "Si", "Si", "Si", "Ge", "Ge", "Ge", "Ge", "Ge", "Ge", "Si", "Si", "Si", "Si", "Si", "Si", "Ge", "Ge", "Ge", "Ge", "Ge", "Ge", "Si", "Si", "Si", "Si", "Si", "Si", "Ge", "Ge", "Ge", "Ge", "Ge", "Ge", "Si", "Si", "Si", "Si", "Si", "Si", "Ge", "Ge", "Ge", "Ge", "Ge", "Ge", "Si", "Si", "Si", "Si", "Si", "Si", "Ge", "Ge", "Ge", "Ge", "Ge", "Ge", "Si", "Si", "Si", "Si", "Si", "Si", "Ge", "Ge", "Ge", "Ge", "Ge", "Ge", "Si", "Si", "Si", "Si", "Si", "Si", "Ge", "Ge", "Ge", "Ge", "Ge", "Ge", "Pd", "Pd", "Pd", "Pd", "Pd", "Pd", "Si", "Pd", "Pd", "Pd", "Pd", "Si", "Si", "Si", "Si", "Si", "Si", "Pd", "Pd", "Pd", "Pd", "Pd", "Pd", "Pd", "Pd", "Pd", "V", "V", "V", "V", "V", "V", "V", "V", "V", "Pd", "Pd", "Pd", "Pd", "Pd", "Pd", "Pd", "Pd", "Pd", "Pd", "Pd", "Pd", "Pd", "Pd", "Pd", "Pd", "Pd", "Pd", "V", "V", "V", "V", "V", "V", "V", "V", "V", "Pd", "Pd", "Pd", "Pd", "Pd", "Pd", "Pd", "Pd", "Pd", "Pd", "Pd", "Pd", "Pd", "Pd", "Pd", "Pd", "Pd", "Pd"], "cartesian_positions_angstrom": [[1.957, 3.744, -16.013], [5.422, 5.039, -16.001], [1.04, 6.504, -15.95], [4.553, 7.831, -15.936], [7.166, 11.771, -15.892], [0.211, 8.927, -15.867], [2.806, 1.001, -15.862], [3.712, 10.311, -15.8], [6.31, 2.592, -15.786], [3.94, 3.029, -14.52], [2.392, 8.299, -14.476], [1.367, 10.922, -14.476], [5.045, 0.547, -14.465], [0.718, 1.903, -14.472], [6.629, 7.016, -14.385], [6.098, 9.803, -14.352], [0.094, 4.578, -14.277], [2.911, 5.544, -14.191], [5.462, 4.852, -13.633], [4.608, 8.088, -13.401], [0.935, 6.642, -13.204], [1.96, 3.511, -13.037], [3.638, 10.27, -12.9], [6.223, 2.603, -12.957], [2.751, 1.151, -12.748], [0.309, 8.864, -12.684], [7.406, 0.198, -12.518], [5.023, 0.351, -12.083], [1.534, 10.824, -12.03], [4.028, 4.015, -11.843], [5.583, 6.563, -11.83], [2.859, 7.349, -11.797], [7.316, 4.371, -11.683], [5.874, 9.876, -11.422], [0.224, 6.526, -10.621], [1.615, 3.908, -10.586], [7.741, 1.794, -10.602], [3.681, 9.272, -10.456], [3.988, 1.956, -10.441], [0.056, 9.001, -10.205], [3.903, 5.778, -10.142], [6.147, 6.014, -9.151], [1.935, 1.878, -9.152], [5.798, 9.754, -9.038], [5.923, 2.005, -9.028], [1.83, 5.965, -8.99], [1.919, 9.769, -8.934], [5.946, 4.009, -7.714], [1.937, 3.882, -7.693], [5.853, 11.764, -7.678], [1.922, 11.766, -7.628], [5.868, 7.838, -7.606], [1.99, 7.849, -7.509], [3.908, 0.001, -6.254], [3.945, 3.939, -6.317], [3.95, 7.832, -6.194], [-0.043, -0.005, -6.249], [0.011, 3.918, -6.26], [-0.015, 7.848, -6.22], [3.921, 1.96, -4.852], [3.921, 5.881, -4.852], [3.921, 9.802, -4.852], [0.0, 1.96, -4.852], [0.0, 5.881, -4.852], [0.0, 9.802, -4.852], [5.881, 9.802, -3.465], [5.881, 1.96, -3.465], [5.881, 5.881, -3.465], [1.96, 9.802, -3.465], [1.96, 1.96, -3.465], [1.96, 5.881, -3.465], [5.881, 0.0, -2.079], [5.881, 3.921, -2.079], [5.881, 7.841, -2.079], [1.96, 0.0, -2.079], [1.96, 3.921, -2.079], [1.96, 7.841, -2.079], [0.0, 7.841, -0.693], [0.0, 0.0, -0.693], [0.0, 3.921, -0.693], [3.921, 7.841, -0.693], [3.921, 0.0, -0.693], [3.921, 3.921, -0.693], [0.0, 9.802, 0.693], [0.0, 1.96, 0.693], [0.0, 5.881, 0.693], [3.921, 9.802, 0.693], [3.921, 1.96, 0.693], [3.921, 5.881, 0.693], [1.96, 5.881, 2.079], [1.96, 9.802, 2.079], [1.96, 1.96, 2.079], [5.881, 5.881, 2.079], [5.881, 9.802, 2.079], [5.881, 1.96, 2.079], [1.96, 7.841, 3.465], [1.96, 0.0, 3.465], [1.96, 3.921, 3.465], [5.881, 7.841, 3.465], [5.881, 0.0, 3.465], [5.881, 3.921, 3.465], [3.921, 3.921, 4.852], [3.921, 7.841, 4.852], [3.921, 0.0, 4.852], [7.841, 3.921, 4.852], [7.841, 7.841, 4.852], [7.841, 0.0, 4.852], [3.9, 5.872, 6.258], [3.914, 9.792, 6.227], [3.943, 1.974, 6.257], [7.818, 5.873, 6.262], [7.832, 9.79, 6.224], [7.877, 1.98, 6.248], [1.948, 9.738, 7.603], [5.873, 9.776, 7.609], [5.923, 2.014, 7.639], [1.988, 2.019, 7.666], [1.935, 5.844, 7.664], [5.849, 5.861, 7.669], [2.027, 11.732, 8.905], [6.007, 0.004, 8.933], [5.787, 7.841, 9.029], [1.87, 7.795, 9.04], [5.855, 3.926, 9.122], [1.936, 3.948, 9.165], [4.02, 0.002, 10.22], [0.126, 11.699, 10.334], [7.721, 7.875, 10.452], [3.806, 7.89, 10.47], [3.912, 3.953, 10.574], [7.788, 3.959, 10.568], [4.203, 9.935, 11.682], [3.727, 1.77, 11.748], [0.012, 1.811, 11.763], [0.424, 9.805, 11.774], [4.03, 6.056, 11.989], [7.703, 6.046, 12.016], [2.454, 8.61, 12.747], [6.123, 8.621, 12.742], [4.081, 3.796, 13.131], [5.819, 1.413, 13.197], [7.76, 3.866, 13.236], [1.97, 5.927, 13.344], [6.114, 10.842, 13.445], [1.903, 1.772, 13.494], [5.815, 6.037, 13.802], [3.777, 11.121, 13.903], [0.49, 10.069, 14.266], [7.74, 0.657, 14.62], [2.192, 3.968, 14.713], [1.41, 7.786, 14.794], [4.916, 8.065, 14.84], [3.739, 1.432, 15.061], [6.461, 4.139, 15.176], [0.53, 5.513, 15.765], [3.321, 6.466, 15.797], [3.024, 9.289, 15.8], [7.096, 7.954, 15.794], [0.596, 2.651, 15.903], [5.968, 10.523, 15.847], [4.27, 3.878, 15.909], [1.86, 0.095, 15.924], [5.881, 1.619, 15.982], [5.786, 5.946, 17.182], [0.565, 9.838, 17.226], [4.066, 11.471, 17.328], [3.135, 2.044, 17.425], [1.447, 7.478, 17.415], [4.905, 8.409, 17.397], [7.573, 0.498, 17.489], [2.25, 4.493, 17.464], [6.622, 3.591, 17.576], [7.075, 7.927, 18.582], [3.571, 6.591, 18.581], [0.166, 5.396, 18.615], [6.159, 10.499, 18.598], [2.804, 9.306, 18.573], [5.398, 1.447, 18.676], [1.879, 0.077, 18.658], [4.444, 4.033, 18.675], [0.918, 2.67, 18.679], [4.893, 8.563, 20.117], [1.461, 7.324, 20.118], [5.78, 5.978, 20.099], [4.074, 11.23, 20.129], [0.546, 9.88, 20.071], [3.159, 2.053, 20.143], [7.513, 0.708, 20.15], [2.264, 4.656, 20.149], [6.663, 3.394, 20.202], [2.734, 9.278, 21.442], [7.088, 7.914, 21.429], [3.602, 6.609, 21.446], [1.862, 0.066, 21.454], [6.216, 10.52, 21.455], [0.984, 2.689, 21.492], [5.345, 1.435, 21.482], [0.118, 5.375, 21.474], [4.463, 4.007, 21.478], [4.909, 8.588, 22.781], [1.445, 7.296, 22.792], [5.767, 5.959, 22.791], [4.051, 11.211, 22.798], [0.542, 9.884, 22.752], [3.153, 2.038, 22.813], [7.522, 0.758, 22.805], [2.289, 4.672, 22.811], [6.676, 3.378, 22.851], [2.748, 9.254, 24.298], [7.076, 7.908, 24.244], [3.607, 6.626, 24.269], [1.83, 0.083, 24.285], [6.218, 10.553, 24.333], [1.03, 2.746, 24.33], [5.354, 1.412, 24.273], [0.128, 5.344, 24.281], [4.45, 3.989, 24.272]]}, "structure_relaxed_in_r2scan": {"lattice_angstrom": [[7.841, 0.0, 0.0], [0.0, 11.762, 0.0], [2.943, 4.789, 41.429]], "species": ["V", "V", "V", "V", "V", "V", "V", "V", "V", "Pd", "Pd", "Pd", "Pd", "Pd", "Pd", "Pd", "Pd", "Pd", "Si", "Si", "Si", "Si", "Pd", "Pd", "Pd", "Pd", "Pd", "Si", "Si", "Pd", "Pd", "Pd", "Ge", "Pd", "Pd", "Pd", "Ge", "Ge", "Ge", "Ge", "Ge", "Si", "Si", "Si", "Si", "Si", "Si", "Ge", "Ge", "Ge", "Ge", "Ge", "Ge", "Si", "Si", "Si", "Si", "Si", "Si", "Ge", "Ge", "Ge", "Ge", "Ge", "Ge", "Si", "Si", "Si", "Si", "Si", "Si", "Ge", "Ge", "Ge", "Ge", "Ge", "Ge", "Si", "Si", "Si", "Si", "Si", "Si", "Ge", "Ge", "Ge", "Ge", "Ge", "Ge", "Si", "Si", "Si", "Si", "Si", "Si", "Ge", "Ge", "Ge", "Ge", "Ge", "Ge", "Si", "Si", "Si", "Si", "Si", "Si", "Ge", "Ge", "Ge", "Ge", "Ge", "Ge", "Si", "Si", "Si", "Si", "Si", "Si", "Ge", "Ge", "Ge", "Ge", "Ge", "Ge", "Si", "Si", "Si", "Si", "Si", "Si", "Ge", "Ge", "Ge", "Ge", "Ge", "Ge", "Pd", "Pd", "Pd", "Pd", "Pd", "Pd", "Si", "Pd", "Pd", "Pd", "Pd", "Si", "Si", "Si", "Si", "Si", "Si", "Pd", "Pd", "Pd", "Pd", "Pd", "Pd", "Pd", "Pd", "Pd", "V", "V", "V", "V", "V", "V", "V", "V", "V", "Pd", "Pd", "Pd", "Pd", "Pd", "Pd", "Pd", "Pd", "Pd", "Pd", "Pd", "Pd", "Pd", "Pd", "Pd", "Pd", "Pd", "Pd", "V", "V", "V", "V", "V", "V", "V", "V", "V", "Pd", "Pd", "Pd", "Pd", "Pd", "Pd", "Pd", "Pd", "Pd", "Pd", "Pd", "Pd", "Pd", "Pd", "Pd", "Pd", "Pd", "Pd"], "cartesian_positions_angstrom": [[1.981, 3.774, -15.959], [5.455, 4.983, -15.989], [1.071, 6.512, -15.918], [4.578, 7.856, -15.911], [7.196, 11.738, -15.921], [0.246, 8.892, -15.833], [2.824, 1.012, -15.836], [3.72, 10.374, -15.806], [6.335, 2.566, -15.782], [3.97, 3.04, -14.508], [2.483, 8.288, -14.465], [1.374, 10.919, -14.47], [5.089, 0.546, -14.476], [0.715, 1.903, -14.47], [6.571, 6.998, -14.363], [6.134, 9.795, -14.366], [0.076, 4.573, -14.287], [2.958, 5.546, -14.162], [5.481, 4.83, -13.597], [4.668, 8.129, -13.29], [0.966, 6.666, -13.267], [1.94, 3.512, -13.04], [3.673, 10.31, -12.964], [6.238, 2.583, -12.921], [2.761, 1.16, -12.779], [0.308, 8.845, -12.653], [7.446, 0.195, -12.49], [5.052, 0.369, -12.095], [1.568, 10.794, -12.054], [4.028, 3.997, -11.86], [5.56, 6.524, -11.791], [2.865, 7.339, -11.796], [7.373, 4.354, -11.686], [5.855, 9.872, -11.426], [0.226, 6.553, -10.677], [1.662, 3.921, -10.548], [7.726, 1.798, -10.598], [3.664, 9.292, -10.451], [3.974, 1.924, -10.445], [0.03, 9.031, -10.171], [3.879, 5.768, -10.113], [6.172, 6.011, -9.171], [1.919, 1.864, -9.158], [5.763, 9.768, -9.024], [5.905, 1.988, -9.021], [1.801, 5.988, -8.99], [1.907, 9.77, -8.918], [5.946, 4.012, -7.727], [1.91, 3.885, -7.694], [5.843, 11.763, -7.663], [1.921, 11.771, -7.616], [5.868, 7.832, -7.626], [1.972, 7.851, -7.496], [3.905, 0.002, -6.244], [3.94, 3.945, -6.327], [3.949, 7.827, -6.197], [-0.046, -0.006, -6.244], [-0.004, 3.916, -6.249], [-0.028, 7.845, -6.209], [3.921, 1.96, -4.852], [3.921, 5.881, -4.852], [3.921, 9.802, -4.852], [0.0, 1.96, -4.852], [0.0, 5.881, -4.852], [0.0, 9.802, -4.852], [5.881, 9.802, -3.465], [5.881, 1.96, -3.465], [5.881, 5.881, -3.465], [1.96, 9.802, -3.465], [1.96, 1.96, -3.465], [1.96, 5.881, -3.465], [5.881, 0.0, -2.079], [5.881, 3.921, -2.079], [5.881, 7.841, -2.079], [1.96, 0.0, -2.079], [1.96, 3.921, -2.079], [1.96, 7.841, -2.079], [0.0, 7.841, -0.693], [0.0, 0.0, -0.693], [0.0, 3.921, -0.693], [3.921, 7.841, -0.693], [3.921, 0.0, -0.693], [3.921, 3.921, -0.693], [0.0, 9.802, 0.693], [0.0, 1.96, 0.693], [0.0, 5.881, 0.693], [3.921, 9.802, 0.693], [3.921, 1.96, 0.693], [3.921, 5.881, 0.693], [1.96, 5.881, 2.079], [1.96, 9.802, 2.079], [1.96, 1.96, 2.079], [5.881, 5.881, 2.079], [5.881, 9.802, 2.079], [5.881, 1.96, 2.079], [1.96, 7.841, 3.465], [1.96, 0.0, 3.465], [1.96, 3.921, 3.465], [5.881, 7.841, 3.465], [5.881, 0.0, 3.465], [5.881, 3.921, 3.465], [3.921, 3.921, 4.852], [3.921, 7.841, 4.852], [3.921, 0.0, 4.852], [7.841, 3.921, 4.852], [7.841, 7.841, 4.852], [7.841, 0.0, 4.852], [3.904, 5.872, 6.253], [3.914, 9.79, 6.226], [3.935, 1.972, 6.253], [7.817, 5.873, 6.256], [7.832, 9.788, 6.224], [7.869, 1.977, 6.241], [1.948, 9.742, 7.601], [5.871, 9.776, 7.606], [5.916, 2.0, 7.626], [1.979, 2.005, 7.659], [1.937, 5.838, 7.649], [5.852, 5.859, 7.663], [1.996, 11.729, 8.914], [5.981, 0.001, 8.933], [5.814, 7.837, 9.031], [1.898, 7.788, 9.027], [5.857, 3.916, 9.102], [1.938, 3.937, 9.149], [3.99, -0.016, 10.222], [0.09, 11.675, 10.343], [7.757, 7.853, 10.445], [3.834, 7.863, 10.47], [3.919, 3.934, 10.545], [7.787, 3.957, 10.535], [4.182, 9.925, 11.694], [3.7, 1.762, 11.733], [-0.007, 1.813, 11.729], [0.409, 9.781, 11.782], [4.059, 6.03, 11.98], [7.727, 6.024, 11.997], [2.455, 8.611, 12.77], [6.071, 8.686, 12.812], [4.002, 3.766, 13.109], [5.825, 1.476, 13.237], [7.689, 3.867, 13.216], [1.989, 5.912, 13.373], [6.173, 10.903, 13.472], [1.846, 1.763, 13.483], [5.818, 6.058, 13.809], [3.859, 11.176, 13.936], [0.523, 10.075, 14.271], [7.726, 0.648, 14.696], [2.168, 3.951, 14.726], [1.4, 7.785, 14.799], [4.912, 8.071, 14.869], [3.752, 1.549, 14.944], [6.481, 4.15, 15.187], [0.55, 5.523, 15.759], [3.313, 6.486, 15.816], [3.031, 9.296, 15.774], [7.085, 7.946, 15.811], [0.582, 2.66, 15.928], [6.016, 10.552, 15.874], [4.269, 3.909, 15.86], [1.918, 0.172, 15.914], [5.837, 1.623, 16.02], [5.79, 5.937, 17.171], [0.567, 9.884, 17.221], [4.066, 11.43, 17.364], [3.162, 2.042, 17.395], [1.428, 7.496, 17.41], [4.91, 8.462, 17.414], [7.581, 0.509, 17.496], [2.275, 4.513, 17.476], [6.611, 3.608, 17.589], [7.073, 7.926, 18.571], [3.57, 6.595, 18.564], [0.179, 5.409, 18.596], [6.17, 10.497, 18.603], [2.801, 9.302, 18.571], [5.405, 1.456, 18.683], [1.892, 0.083, 18.648], [4.44, 4.024, 18.674], [0.93, 2.662, 18.658], [4.887, 8.564, 20.116], [1.47, 7.332, 20.106], [5.781, 5.983, 20.078], [4.086, 11.235, 20.124], [0.548, 9.879, 20.057], [3.159, 2.056, 20.133], [7.516, 0.707, 20.148], [2.256, 4.66, 20.137], [6.691, 3.406, 20.194], [2.737, 9.311, 21.438], [7.094, 7.913, 21.433], [3.61, 6.59, 21.446], [1.876, 0.056, 21.46], [6.224, 10.511, 21.46], [0.996, 2.664, 21.498], [5.349, 1.473, 21.489], [0.116, 5.412, 21.471], [4.474, 3.986, 21.488], [4.908, 8.594, 22.799], [1.455, 7.304, 22.796], [5.766, 5.95, 22.781], [4.065, 11.214, 22.814], [0.546, 9.883, 22.754], [3.147, 2.031, 22.824], [7.524, 0.75, 22.821], [2.285, 4.67, 22.808], [6.691, 3.379, 22.852], [2.752, 9.256, 24.316], [7.07, 7.904, 24.241], [3.618, 6.631, 24.267], [1.821, 0.069, 24.306], [6.238, 10.558, 24.368], [1.03, 2.732, 24.333], [5.364, 1.418, 24.279], [0.127, 5.348, 24.278], [4.452, 3.994, 24.272]]}}, {"contact_face": "(001)", "contact_strains_percent": [4.0, -3.9], "area_angstrom2": 61.5, "formula": "Ge36Pd50Si40V18", "electron_barrier_eV": 0.7, "hole_barrier_eV": 0.33, "interface_energy_J_per_m2": -0.71, "k_mesh": [4, 4, 1], "largest_force_eV_per_angstrom": 0.044, "relaxation_settled": true, "thickest_mixed_layer_angstrom": 4.3, "contact_atoms": 68, "contact_atoms_over_3.6_angstrom_from_the_semiconductors": 26, "structure_from_the_learned_potential": {"lattice_angstrom": [[7.841, 0.0, 0.0], [0.0, 7.841, 0.0], [3.732, 2.401, 40.828]], "species": ["V", "V", "V", "V", "V", "V", "Pd", "Pd", "Pd", "Pd", "Pd", "Pd", "Si", "Si", "Pd", "Pd", "Pd", "Pd", "Si", "Si", "Pd", "Pd", "Pd", "Pd", "Ge", "Ge", "Ge", "Ge", "Si", "Si", "Si", "Si", "Ge", "Ge", "Ge", "Ge", "Si", "Si", "Si", "Si", "Ge", "Ge", "Ge", "Ge", "Si", "Si", "Si", "Si", "Ge", "Ge", "Ge", "Ge", "Si", "Si", "Si", "Si", "Ge", "Ge", "Ge", "Ge", "Si", "Si", "Si", "Si", "Ge", "Ge", "Ge", "Ge", "Si", "Si", "Si", "Si", "Ge", "Ge", "Ge", "Ge", "Si", "Si", "Si", "Si", "Ge", "Ge", "Ge", "Ge", "Si", "Si", "Si", "Si", "Pd", "Pd", "Ge", "Pd", "Ge", "Pd", "Pd", "Ge", "Pd", "Si", "Pd", "Pd", "Ge", "Si", "Pd", "Pd", "Pd", "Pd", "Si", "Si", "V", "V", "V", "V", "V", "V", "Pd", "Pd", "Pd", "Pd", "Pd", "Pd", "Pd", "Pd", "Pd", "Pd", "Pd", "Pd", "V", "V", "V", "V", "V", "V", "Pd", "Pd", "Pd", "Pd", "Pd", "Pd", "Pd", "Pd", "Pd", "Pd", "Pd", "Pd"], "cartesian_positions_angstrom": [[5.895, 3.929, -16.12], [1.973, 1.294, -15.969], [1.975, 3.931, -15.993], [1.974, 6.555, -15.959], [5.895, 6.534, -15.847], [5.894, 1.325, -15.849], [0.045, 7.847, -14.525], [3.9, 7.847, -14.522], [3.842, 5.234, -14.542], [0.105, 5.234, -14.541], [3.832, 2.616, -14.543], [0.114, 2.616, -14.544], [5.894, 3.912, -13.777], [1.973, 3.925, -13.276], [5.897, 1.452, -12.988], [5.897, 6.395, -12.985], [1.976, 6.412, -12.779], [1.974, 1.432, -12.765], [7.85, 7.838, -12.135], [3.943, 7.842, -12.131], [4.321, 3.924, -12.045], [7.462, 3.921, -12.043], [1.971, 3.929, -10.781], [5.902, 7.846, -10.535], [3.937, 2.013, -10.507], [3.94, 5.835, -10.503], [7.829, 2.014, -10.504], [7.827, 5.83, -10.502], [1.963, 5.918, -9.079], [1.962, 1.93, -9.079], [5.881, 2.007, -9.029], [5.881, 5.839, -9.026], [1.962, 3.924, -7.676], [5.881, 7.844, -7.636], [1.96, 7.845, -7.638], [5.882, 3.922, -7.59], [3.898, 3.922, -6.246], [3.918, 0.001, -6.25], [0.024, 3.922, -6.247], [0.001, 0.001, -6.25], [3.921, 5.881, -4.852], [3.921, 1.96, -4.852], [0.0, 5.881, -4.852], [0.0, 1.96, -4.852], [5.881, 1.96, -3.465], [5.881, 5.881, -3.465], [1.96, 1.96, -3.465], [1.96, 5.881, -3.465], [5.881, 3.921, -2.079], [5.881, 0.0, -2.079], [1.96, 3.921, -2.079], [1.96, 0.0, -2.079], [0.0, 0.0, -0.693], [0.0, 3.921, -0.693], [3.921, 0.0, -0.693], [3.921, 3.921, -0.693], [0.0, 1.96, 0.693], [0.0, 5.881, 0.693], [3.921, 1.96, 0.693], [3.921, 5.881, 0.693], [1.96, 5.881, 2.079], [1.96, 1.96, 2.079], [5.881, 5.881, 2.079], [5.881, 1.96, 2.079], [1.96, 0.0, 3.465], [1.96, 3.921, 3.465], [5.881, 0.0, 3.465], [5.881, 3.921, 3.465], [3.921, 3.921, 4.852], [3.921, 0.0, 4.852], [7.841, 3.921, 4.852], [7.841, 0.0, 4.852], [3.906, 5.879, 6.307], [3.913, 1.96, 6.203], [7.854, 5.884, 6.288], [7.858, 1.955, 6.177], [5.903, 1.99, 7.52], [1.947, 1.928, 7.578], [5.893, 5.861, 7.705], [1.941, 5.895, 7.774], [5.902, 0.072, 8.931], [1.889, 3.83, 9.017], [5.956, 3.836, 9.03], [1.917, 0.091, 9.127], [3.962, 3.193, 10.19], [3.93, 0.773, 10.25], [7.774, 0.732, 10.382], [7.796, 3.276, 10.527], [5.667, 7.347, 11.41], [2.174, 4.034, 11.591], [4.503, 5.092, 12.047], [4.087, 2.03, 12.396], [0.292, 7.156, 12.454], [7.501, 4.741, 12.462], [7.15, 1.884, 12.538], [3.731, 7.513, 12.954], [2.18, 5.763, 13.836], [1.434, 3.369, 13.782], [1.68, 0.851, 13.893], [6.216, 7.317, 14.12], [5.621, 4.541, 14.222], [5.523, 1.833, 14.423], [3.403, 2.681, 15.185], [7.782, 5.171, 15.341], [7.745, 2.36, 15.347], [3.771, 7.622, 15.44], [0.072, 7.698, 15.669], [3.636, 5.132, 15.708], [5.676, 3.7, 16.636], [5.736, 6.297, 16.772], [5.704, 1.023, 16.798], [1.719, 3.83, 16.839], [1.844, 1.141, 16.87], [1.807, 6.404, 16.907], [7.625, 5.025, 18.063], [3.776, 5.028, 18.139], [7.652, 7.648, 18.134], [3.777, 7.652, 18.13], [7.644, 2.418, 18.05], [3.768, 2.423, 18.002], [5.714, 6.338, 19.528], [1.78, 6.326, 19.505], [5.709, 1.117, 19.534], [1.792, 1.107, 19.518], [5.711, 3.717, 19.509], [1.783, 3.713, 19.495], [3.752, 7.643, 20.847], [7.662, 7.647, 20.856], [3.74, 2.412, 20.83], [7.675, 2.411, 20.843], [3.752, 5.017, 20.848], [7.659, 5.014, 20.826], [5.708, 6.332, 22.179], [1.785, 6.332, 22.13], [5.705, 1.113, 22.196], [1.788, 1.105, 22.191], [5.708, 3.709, 22.182], [1.786, 3.719, 22.177], [3.751, 7.646, 23.59], [7.664, 7.647, 23.588], [3.72, 2.412, 23.618], [7.696, 2.412, 23.622], [3.751, 5.017, 23.586], [7.664, 5.017, 23.585]]}, "structure_relaxed_in_r2scan": {"lattice_angstrom": [[7.841, 0.0, 0.0], [0.0, 7.841, 0.0], [3.737, 2.413, 40.861]], "species": ["V", "V", "V", "V", "V", "V", "Pd", "Pd", "Pd", "Pd", "Pd", "Pd", "Si", "Si", "Pd", "Pd", "Pd", "Pd", "Si", "Si", "Pd", "Pd", "Pd", "Pd", "Ge", "Ge", "Ge", "Ge", "Si", "Si", "Si", "Si", "Ge", "Ge", "Ge", "Ge", "Si", "Si", "Si", "Si", "Ge", "Ge", "Ge", "Ge", "Si", "Si", "Si", "Si", "Ge", "Ge", "Ge", "Ge", "Si", "Si", "Si", "Si", "Ge", "Ge", "Ge", "Ge", "Si", "Si", "Si", "Si", "Ge", "Ge", "Ge", "Ge", "Si", "Si", "Si", "Si", "Ge", "Ge", "Ge", "Ge", "Si", "Si", "Si", "Si", "Ge", "Ge", "Ge", "Ge", "Si", "Si", "Si", "Si", "Pd", "Pd", "Ge", "Pd", "Ge", "Pd", "Pd", "Ge", "Pd", "Si", "Pd", "Pd", "Ge", "Si", "Pd", "Pd", "Pd", "Pd", "Si", "Si", "V", "V", "V", "V", "V", "V", "Pd", "Pd", "Pd", "Pd", "Pd", "Pd", "Pd", "Pd", "Pd", "Pd", "Pd", "Pd", "V", "V", "V", "V", "V", "V", "Pd", "Pd", "Pd", "Pd", "Pd", "Pd", "Pd", "Pd", "Pd", "Pd", "Pd", "Pd"], "cartesian_positions_angstrom": [[5.895, 3.922, -16.176], [1.974, 1.271, -16.014], [1.975, 3.931, -16.029], [1.976, 6.574, -15.993], [5.896, 6.574, -15.886], [5.894, 1.286, -15.882], [0.045, 7.842, -14.549], [3.901, 7.844, -14.549], [3.814, 5.232, -14.568], [0.139, 5.229, -14.567], [3.785, 2.611, -14.564], [0.159, 2.608, -14.566], [5.892, 3.9, -13.855], [1.973, 3.928, -13.355], [5.895, 1.436, -13.022], [5.894, 6.402, -13.02], [1.976, 6.431, -12.815], [1.971, 1.415, -12.777], [7.846, 7.832, -12.15], [3.941, 7.838, -12.148], [4.409, 3.923, -12.039], [7.371, 3.918, -12.038], [1.97, 3.927, -10.972], [5.895, 7.842, -10.56], [3.904, 2.022, -10.511], [3.907, 5.823, -10.506], [7.863, 2.019, -10.509], [7.856, 5.818, -10.504], [1.961, 5.916, -9.053], [1.963, 1.926, -9.052], [5.882, 2.032, -9.054], [5.88, 5.808, -9.048], [1.961, 3.921, -7.656], [5.88, 7.841, -7.663], [1.961, 7.841, -7.62], [5.881, 3.919, -7.589], [3.905, 3.92, -6.235], [3.925, 0.0, -6.249], [0.016, 3.92, -6.235], [-0.004, 0.0, -6.25], [3.921, 5.881, -4.852], [3.921, 1.96, -4.852], [0.0, 5.881, -4.852], [0.0, 1.96, -4.852], [5.881, 1.96, -3.465], [5.881, 5.881, -3.465], [1.96, 1.96, -3.465], [1.96, 5.881, -3.465], [5.881, 3.921, -2.079], [5.881, 0.0, -2.079], [1.96, 3.921, -2.079], [1.96, 0.0, -2.079], [0.0, 0.0, -0.693], [0.0, 3.921, -0.693], [3.921, 0.0, -0.693], [3.921, 3.921, -0.693], [0.0, 1.96, 0.693], [0.0, 5.881, 0.693], [3.921, 1.96, 0.693], [3.921, 5.881, 0.693], [1.96, 5.881, 2.079], [1.96, 1.96, 2.079], [5.881, 5.881, 2.079], [5.881, 1.96, 2.079], [1.96, 0.0, 3.465], [1.96, 3.921, 3.465], [5.881, 0.0, 3.465], [5.881, 3.921, 3.465], [3.921, 3.921, 4.852], [3.921, 0.0, 4.852], [7.841, 3.921, 4.852], [7.841, 0.0, 4.852], [3.886, 5.876, 6.303], [3.904, 1.958, 6.215], [7.854, 5.882, 6.289], [7.864, 1.954, 6.193], [5.9, 1.984, 7.524], [1.948, 1.94, 7.597], [5.877, 5.835, 7.672], [1.931, 5.901, 7.787], [5.873, 0.039, 8.923], [1.87, 3.838, 9.065], [5.933, 3.832, 9.032], [1.902, 0.1, 9.151], [3.96, 3.16, 10.202], [3.926, 0.743, 10.282], [7.748, 0.791, 10.386], [7.766, 3.31, 10.526], [5.757, 7.297, 11.379], [2.194, 3.898, 11.686], [4.59, 4.981, 12.054], [4.271, 2.039, 12.377], [0.303, 7.21, 12.482], [7.503, 4.802, 12.448], [7.218, 1.966, 12.541], [3.748, 7.495, 12.86], [2.164, 5.835, 13.807], [1.409, 3.477, 13.899], [1.774, 0.977, 13.719], [6.229, 7.518, 14.124], [5.601, 4.647, 14.286], [5.547, 2.003, 14.45], [3.388, 2.675, 15.231], [7.793, 5.172, 15.325], [7.799, 2.293, 15.374], [3.748, 7.628, 15.389], [0.061, 7.656, 15.714], [3.611, 5.145, 15.695], [5.707, 3.627, 16.614], [5.724, 6.346, 16.76], [5.699, 1.077, 16.798], [1.7, 3.824, 16.846], [1.874, 1.108, 16.837], [1.808, 6.403, 16.903], [7.611, 5.032, 18.041], [3.791, 5.022, 18.099], [7.647, 7.66, 18.134], [3.787, 7.659, 18.091], [7.658, 2.43, 18.05], [3.761, 2.418, 18.0], [5.716, 6.341, 19.508], [1.785, 6.331, 19.461], [5.71, 1.126, 19.531], [1.797, 1.113, 19.504], [5.703, 3.72, 19.515], [1.792, 3.723, 19.483], [3.755, 7.651, 20.842], [7.664, 7.657, 20.871], [3.744, 2.427, 20.841], [7.679, 2.418, 20.852], [3.761, 5.016, 20.853], [7.664, 5.018, 20.829], [5.709, 6.339, 22.178], [1.791, 6.338, 22.096], [5.707, 1.12, 22.199], [1.794, 1.112, 22.184], [5.713, 3.718, 22.186], [1.788, 3.724, 22.17], [3.747, 7.656, 23.591], [7.674, 7.656, 23.591], [3.727, 2.421, 23.636], [7.695, 2.419, 23.635], [3.748, 5.022, 23.589], [7.676, 5.021, 23.588]]}}, {"contact_face": "(010)", "contact_strains_percent": [2.0, 0.7], "area_angstrom2": 46.1, "formula": "Ge24Pd31Si27V11", "electron_barrier_eV": 0.66, "hole_barrier_eV": 0.37, "interface_energy_J_per_m2": -0.29, "rough_electron_barriers_at_the_semiconductors_upper_and_lower_faces_from_the_field_in_its_middle_eV": [0.9, 0.42], "depth_of_the_deepest_atom_whose_bonding_differs_from_the_bulks_angstrom": 4.2, "k_mesh": [6, 4, 1], "largest_force_eV_per_angstrom": 0.339, "relaxation_settled": true, "thickest_mixed_layer_angstrom": 2.5, "contact_atoms": 42, "contact_atoms_over_3.6_angstrom_from_the_semiconductors": 12, "structure_from_the_learned_potential": {"lattice_angstrom": [[3.921, 3.921, 0.0], [-7.841, 3.921, 0.0], [-5.667, 0.037, 35.448]], "species": ["V", "V", "Pd", "Pd", "Pd", "Pd", "Si", "Si", "Si", "Pd", "Pd", "Pd", "Pd", "Ge", "Ge", "Pd", "Ge", "Si", "Si", "Si", "Ge", "Ge", "Ge", "Si", "Si", "Si", "Ge", "Ge", "Ge", "Si", "Si", "Si", "Ge", "Ge", "Ge", "Si", "Si", "Si", "Ge", "Ge", "Ge", "Si", "Si", "Si", "Ge", "Ge", "Ge", "Si", "Si", "Si", "Ge", "Ge", "Ge", "Si", "Si", "Si", "Ge", "Ge", "Ge", "Pd", "Pd", "Pd", "Pd", "Pd", "Pd", "V", "Si", "Si", "Si", "Pd", "Pd", "Pd", "Pd", "V", "V", "V", "V", "Pd", "Pd", "Pd", "Pd", "V", "V", "Pd", "Pd", "Pd", "Pd", "V", "V", "Pd", "Pd", "Pd", "Pd"], "cartesian_positions_angstrom": [[-3.776, 5.74, -14.326], [-5.739, 3.782, -14.311], [-1.838, 3.885, -14.321], [0.058, 5.804, -14.307], [0.071, 1.881, -14.173], [2.001, 3.864, -14.119], [-2.001, 2.056, -12.857], [-3.72, 7.592, -12.668], [-0.005, 3.865, -12.576], [-5.689, 5.657, -12.362], [-3.712, 3.768, -12.245], [-1.767, 5.735, -12.183], [2.13, 4.318, -11.179], [0.011, 2.36, -10.49], [-3.93, 5.472, -10.477], [-6.823, 3.908, -10.472], [-3.826, 2.127, -10.422], [-5.841, 5.906, -9.075], [-1.917, 5.832, -9.095], [-1.894, 1.977, -9.035], [-5.919, 3.904, -7.672], [1.994, 3.935, -7.622], [-1.963, 3.924, -7.611], [-3.946, 3.924, -6.263], [0.011, -0.005, -6.235], [0.015, 3.925, -6.247], [-3.921, 5.881, -4.852], [0.0, 1.96, -4.852], [-3.921, 1.96, -4.852], [-1.96, 1.96, -3.465], [-1.96, 5.881, -3.465], [1.96, 1.96, -3.465], [-1.96, 3.921, -2.079], [-5.881, 3.921, -2.079], [1.96, 3.921, -2.079], [0.0, 0.0, -0.693], [0.0, 3.921, -0.693], [-3.921, 3.921, -0.693], [0.0, 1.96, 0.693], [-3.921, 1.96, 0.693], [-3.921, 5.881, 0.693], [-1.96, 5.881, 2.079], [1.96, 1.96, 2.079], [-1.96, 1.96, 2.079], [-5.881, 3.921, 3.465], [1.96, 3.921, 3.465], [-1.96, 3.921, 3.465], [0.0, 3.921, 4.852], [-3.921, 3.921, 4.852], [0.0, 0.0, 4.852], [-3.922, 1.965, 6.236], [-3.924, 5.88, 6.252], [0.022, 1.956, 6.23], [-1.964, 5.895, 7.679], [-1.948, 1.979, 7.653], [-5.877, 5.891, 7.696], [-1.642, 3.948, 9.086], [2.146, 3.984, 9.09], [-5.779, 3.908, 9.106], [0.196, 2.403, 9.606], [-3.658, 2.146, 9.757], [-3.663, 4.974, 10.019], [-3.758, 7.698, 10.675], [1.532, 3.977, 11.588], [-1.566, 3.748, 11.701], [-5.325, 3.839, 11.743], [0.178, 1.935, 12.028], [-3.597, 2.022, 12.138], [-3.528, 5.804, 12.222], [-5.585, 5.858, 13.542], [-7.517, 3.902, 13.569], [-1.623, 5.865, 13.662], [-3.601, 3.913, 13.757], [-1.656, 1.912, 13.801], [0.222, 3.839, 13.844], [-5.604, 3.89, 15.585], [-3.615, 5.878, 15.594], [0.3, 1.911, 15.59], [2.246, 3.885, 15.562], [-1.626, 3.849, 15.626], [0.319, 5.812, 15.609], [0.303, 3.9, 17.453], [-1.68, 1.916, 17.447], [-1.687, 5.871, 17.47], [-3.648, 3.909, 17.456], [-3.574, 7.75, 17.462], [-5.526, 5.798, 17.444], [-5.545, 3.882, 19.274], [-3.619, 5.806, 19.3], [0.262, 1.967, 19.245], [2.234, 3.909, 19.276], [-1.647, 3.855, 19.361], [0.331, 5.815, 19.359]]}, "structure_relaxed_in_r2scan": {"lattice_angstrom": [[3.921, 3.921, 0.0], [-7.841, 3.921, 0.0], [-5.691, -0.003, 35.411]], "species": ["V", "V", "Pd", "Pd", "Pd", "Pd", "Si", "Si", "Si", "Pd", "Pd", "Pd", "Pd", "Ge", "Ge", "Pd", "Ge", "Si", "Si", "Si", "Ge", "Ge", "Ge", "Si", "Si", "Si", "Ge", "Ge", "Ge", "Si", "Si", "Si", "Ge", "Ge", "Ge", "Si", "Si", "Si", "Ge", "Ge", "Ge", "Si", "Si", "Si", "Ge", "Ge", "Ge", "Si", "Si", "Si", "Ge", "Ge", "Ge", "Si", "Si", "Si", "Ge", "Ge", "Ge", "Pd", "Pd", "Pd", "Pd", "Pd", "Pd", "V", "Si", "Si", "Si", "Pd", "Pd", "Pd", "Pd", "V", "V", "V", "V", "Pd", "Pd", "Pd", "Pd", "V", "V", "Pd", "Pd", "Pd", "Pd", "V", "V", "Pd", "Pd", "Pd", "Pd"], "cartesian_positions_angstrom": [[-3.762, 5.79, -14.267], [-5.707, 3.846, -14.284], [-1.808, 3.936, -14.288], [0.105, 5.844, -14.299], [0.121, 1.925, -14.125], [2.082, 3.886, -14.037], [-1.958, 2.113, -12.819], [-3.658, 7.641, -12.583], [0.009, 3.945, -12.585], [-5.691, 5.622, -12.242], [-3.676, 3.791, -12.242], [-1.799, 5.834, -12.186], [2.144, 4.322, -11.174], [-0.023, 2.395, -10.514], [-3.883, 5.437, -10.433], [-6.853, 3.919, -10.335], [-3.821, 2.126, -10.437], [-5.826, 5.89, -9.088], [-1.882, 5.829, -9.067], [-1.9, 1.966, -9.022], [-5.928, 3.904, -7.643], [1.981, 3.915, -7.629], [-1.962, 3.913, -7.605], [-3.936, 3.925, -6.257], [-0.008, -0.012, -6.224], [0.011, 3.92, -6.238], [-3.921, 5.881, -4.852], [0.0, 1.96, -4.852], [-3.921, 1.96, -4.852], [-1.96, 1.96, -3.465], [-1.96, 5.881, -3.465], [1.96, 1.96, -3.465], [-1.96, 3.921, -2.079], [-5.881, 3.921, -2.079], [1.96, 3.921, -2.079], [0.0, 0.0, -0.693], [0.0, 3.921, -0.693], [-3.921, 3.921, -0.693], [0.0, 1.96, 0.693], [-3.921, 1.96, 0.693], [-3.921, 5.881, 0.693], [-1.96, 5.881, 2.079], [1.96, 1.96, 2.079], [-1.96, 1.96, 2.079], [-5.881, 3.921, 3.465], [1.96, 3.921, 3.465], [-1.96, 3.921, 3.465], [0.0, 3.921, 4.852], [-3.921, 3.921, 4.852], [0.0, 0.0, 4.852], [-3.935, 1.953, 6.23], [-3.929, 5.888, 6.256], [0.033, 1.954, 6.228], [-1.965, 5.882, 7.678], [-1.962, 1.929, 7.612], [-5.882, 5.886, 7.704], [-1.668, 3.868, 9.022], [2.217, 4.009, 9.102], [-5.697, 3.896, 9.095], [0.322, 2.509, 9.704], [-3.603, 2.219, 9.842], [-3.6, 5.098, 9.986], [-3.687, 7.772, 10.68], [1.673, 4.007, 11.675], [-1.437, 3.942, 11.539], [-5.238, 3.811, 11.687], [0.178, 2.015, 12.067], [-3.598, 1.968, 12.174], [-3.545, 5.834, 12.245], [-5.586, 5.828, 13.56], [-7.543, 3.935, 13.56], [-1.608, 5.893, 13.68], [-3.548, 3.894, 13.726], [-1.628, 1.94, 13.831], [0.263, 3.85, 13.891], [-5.584, 3.896, 15.561], [-3.603, 5.891, 15.594], [0.321, 1.916, 15.609], [2.274, 3.887, 15.572], [-1.605, 3.861, 15.629], [0.348, 5.818, 15.625], [0.305, 3.906, 17.466], [-1.657, 1.94, 17.459], [-1.67, 5.874, 17.463], [-3.636, 3.916, 17.45], [-3.555, 7.761, 17.464], [-5.511, 5.806, 17.462], [-5.53, 3.863, 19.282], [-3.591, 5.822, 19.317], [0.26, 1.98, 19.25], [2.24, 3.936, 19.271], [-1.656, 3.877, 19.348], [0.328, 5.843, 19.362]]}}], "notes_on_the_results": {"notes": ["at hole barriers under 0.13 eV the Fermi level is inside r²SCAN's own valence band, whose holes may hold the barrier up", "in all of its cells the two crystals have mixed, so the interface isn't abrupt: the barrier there is that of the mixed layer found, and not of the contact's own crystal and face, and the interface energy includes the heat of that reaction, as far as this thin cell and short search let it go", "the search could add or remove atoms at the chemical potentials given, as if from a reservoir, and the interface energy includes what that gained; had the two crystals been their only source, with pure elements left over, the same cells would give −0.11 J/m², or less if those elements reacted in turn"]}, "run_times": ["structure search with the learned potential PET-MAD, 7 runs (93 to 217 atoms): 359 to 1,012 s each on 16 vCPUs (AMD EPYC, Intel Xeon).", "r²SCAN relaxation in our DFT code, 3 runs (93 to 148 atoms): 200 to 315 s each on 16 vCPUs (AMD EPYC, Intel Xeon).", "r²SCAN single point in our DFT code (148 atoms): 1,064 s on 16 vCPUs (AMD EPYC).", "r²SCAN relaxation in our DFT code (217 atoms): 204 s on 60 vCPUs (Intel Xeon).", "r²SCAN single point in our DFT code (217 atoms): 160 s on 60 vCPUs (Intel Xeon).", "r²SCAN single point in our DFT code, 2 runs (93 to 144 atoms): 185 to 243 s each on 16 vCPUs (AMD EPYC, Intel Xeon)."]}